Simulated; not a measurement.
{"formula": "Li3Sr3Ni4N4", "space_group": "Immm", "property": "surface energy and work function", "of": {"face": "(1 0 1)", "terminations": ["Li, with Sr at 0.45 Å beneath it as cut", "Sr, with Ni2N2 at 0.64 Å beneath it as cut"]}, "method": {"name": "r²SCAN on a slab", "program": "dft", "known_error": "In our r²SCAN tests on four faces of Fe and Ni, work functions were 0.25 to 1.0 eV too low, and Fe's mean surface energy matched measurement; other magnets' are untested."}, "notes": ["The slab was started in the crystal's magnetic order, and no other was tried at the face.", "The surface stress is rough: in our test on one face of a metal, it went from 0.8 to 1.9 N/m with the mesh and the thickness.", "The cut breaks 13.3 Sr–Ni (3.13 to 3.32 Å), 6.7 Li–Ni (2.66 Å), 6.7 Sr–N (2.63 to 2.79 Å) and 3.3 Li–N (2.01 Å) bonds per nm², for the two new faces together.", "The slab's two sides differ, so its energy and stress are their means, and any pair of numbers is in the order of the terminations.", "The slab is bare and stoichiometric. A learned potential (PET-OMat) chose its cut and starting positions, from which r²SCAN relaxed it, with its middle held. A reconstruction may have been missed, and no other thickness was tried."], "caution": "Some of these results are doubtful; see the notes after them.", "values": {"mean_surface_energy_J_per_m2": 0.85, "work_function_eV": [2.91, 2.45], "mean_tensile_surface_stress_averaged_over_directions_N_per_m": 0.9, "outer_atoms_move_out_from_slab_middle_A": [{"Li": -0.16}, {"Sr": 0.02}]}, "structure": {"cell": {"a": 4.014, "b": 6.988, "c": 16.68}, "sites": [["Li", "2a", 0, 0, 0], ["Li", "4j", 0.5, 0, 0.1159], ["Sr", "2c", 0.5, 0.5, 0], ["Sr", "4i", 0, 0, 0.2817], ["Ni", "8l", 0, 0.2502, 0.1196], ["N", "4i", 0, 0, 0.12], ["N", "4j", 0.5, 0, 0.3836]], "relaxed_in": "r²SCAN", "starting_structure": "a calculated one from the Materials Project", "slab": {"atoms": 84, "thickness_A": 11.7, "surface_cell": {"a": 9.26, "b": 13.54, "gamma": 72.9}}}, "ground_state": {"method": "r²SCAN", "program": "dft", "energy_above_hull_meV_per_atom": 0, "magnetic_order": "antiferromagnetic", "kind_of_order_is_decided_in_this_method": false}, "notes_on_the_results": {"notes": ["Those differ slightly, which adds to the error of any difference between the runs, and can by itself fail a check.", "The final run, on a finer mesh than the relaxation's, leaves forces of up to 0.11 eV/Å, so the moves are rough.", "Another cut of this face gives 0.86 J/m².", "The remaining notes are on the crystal's structure and ground state.", "The magnetic order is undecided, since the lowest states are too close to rank with confidence. DFT often gives a metal weak moments that the real one lacks, so this one's may not be real."]}, "run_times": {"this_property": ["The learned potential PET-OMat, first guess at the structure, which DFT may not use (28 atoms): 13 s on 4 vCPUs (AMD EPYC).", "The learned potential PET-OMat, screening and relaxations of candidate slabs, 5 runs: from 10 s (at most 96 atoms) to 7.2 min (at most 96 atoms, 8 faces) on 16 vCPUs (AMD EPYC), summing to 18 min.", "r²SCAN relaxation in a fixed cell, 2 runs (spin-polarised, cell with vacuum): 2.6 min (56 atoms, 25 k-points, 4 steps) and 39 min (84 atoms, 12 k-points, 5 steps) on 16 vCPUs (AMD EPYC).", "r²SCAN relaxation in a fixed cell (112 atoms, 12 k-points, spin-polarised, cell with vacuum, 7 steps): 37 min on 32 vCPUs (AMD EPYC).", "r²SCAN single point (56 atoms, 49 k-points, spin-polarised, cell with vacuum): 15 min on 16 vCPUs (AMD EPYC).", "r²SCAN single point, 7 runs (spin-polarised): from 2.6 min (28 atoms, 392 k-points) to 38 min (84 atoms, 24 k-points, cell with vacuum) on 16 vCPUs, summing to 1.7 h.", "r²SCAN relaxation in a fixed cell, with its SCF unconverged (84 atoms, 12 k-points, spin-polarised, cell with vacuum): 42 min on 16 vCPUs (AMD EPYC).", "r²SCAN relaxation in a fixed cell, 2 runs (12 k-points, spin-polarised, cell with vacuum): 2.1 h (112 atoms, 7 steps) and 3.9 h (84 atoms, 6 steps) on 32 vCPUs.", "Together these used 269 vCPU-hours.", "These runs were for 5 cuts of its faces together."]}}